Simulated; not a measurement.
{"defect": "a vacancy of O", "place": "0.3 Å into the Si₀.₇₅Ge₀.₂₅ from interface 1, strained Si₀.₇₅Ge₀.₂₅(001) under SiO₂", "stack": "SiO₂ on strained Si₀.₇₅Ge₀.₂₅(001)", "series": ["the vacancy at site 208 in a stack of SiO₂ on Si(001) (model 3), and in stacks of the same bonding, by the channel's share of Ge", "the O vacancy in a stack of SiO₂ on strained Si₀.₇₅Ge₀.₂₅(001), by its depth at interface 1, strained Si₀.₇₅Ge₀.₂₅(001) under SiO₂"], "model": "The clean cell has 208 atoms and is 10.9 × 10.9 Å in the plane. It repeats 18 Å of Si₀.₇₅Ge₀.₂₅ and 12 Å of amorphous SiO₂, with no vacuum. In the plane the Si₀.₇₅Ge₀.₂₅ has r²SCAN's lattice constant of Si (a = 5.444 Å). The alloy is ordered, but its atoms that bond to the film's anions are all Si, and so are those that bear H. Its band edges are those of a 16-atom cell of another order, which in r²SCAN lay within 0.06 eV (about 10% of the gap) of the mean of six random 64-atom ones. The film is one small, fully bonded network of about 2.2 g/cm³, which stands in for the glass. The channel's atoms with one, two and three bonds to O number 2, 5 and 2 at interface 1, and 2, 5 and 0 at interface 2. The cell has the bonds of a model of SiO₂ on Si(001). That is one of 48 networks that were annealed by switching bonds under a model of springs, with six H atoms on chosen sorts of site. The learned potential PET-MAD relaxed the lowest, and r²SCAN chose among eight for a low energy, a clean gap, a small field in the channel and a usual density. The cell was aged until 47 anneals and pushes with PET-MAD proposed nothing that r²SCAN put 0.01 eV lower. r²SCAN then relaxed its atoms and its period. A real interface has many local structures, and this is only one. The disorder of so small a cell leaves a built-in field of about 0.5 V/nm in the film, in HSE06, which shifts its levels with depth. The alloy's order has two planes of pure Si and two of half Ge in turn, which a trend with depth will follow. The three planes beside interface 2 have no Ge.", "method": "Plane-wave PAW DFT in our DFT code, with waves that fade out about a cutoff of 510 eV and end at 561, the one k-point (¼, ¼, ¼) and 0.01 eV of Gaussian smearing. The meta-GGA r²SCAN and the screened hybrid HSE06 each relaxed all the atoms, at a fixed lattice. The learned potential PET-MAD, which knows no charge, relaxed 46 starts near this site and proposed 15 forms. Rough neutral single points, and then the relaxed states' orbitals, suggested which charges could be stable with the Fermi level between about -1.6 and 2.5 eV on HSE06's scale below. No charge past ±4 was tried, nor past ±2 in a cell that differs from the clean one only by an O atom or an added H. r²SCAN relaxed the likeliest forms, and some that were built by rule, with the charge +2, +1 or 0. In each charge that it held, it also relaxed any new form among the lowest two that another learned potential found from those forms and 32 or more distortions. That search had two rounds, whose starts and forms are counted together, repeats included. The second had more and other distortions, and handed up to twice as many forms to r²SCAN. HSE06 relaxed the lowest of them and further starts, with the charge 0. Each charge's lowest state was then solved again, in every functional, with a free spin and a search for lower electronic states. A charge counts only if it stays at the defect. Its periodic images are removed by this study's own solution of Komsa and Pasquarello's model, with a Gaussian charge and a fitted dipole between layers of calculated permittivity, lined up at the far atoms. As a check, HSE06 relaxed each state again in a cell of twice the area, without that search. A layer's band edges are calculated apart, in the same functional on a k-mesh, and lined up by the potential at its inner atoms. They are the bulk material's, and lack a thin layer's confinement, though a monolayer's are those of the lone sheet. A crystal's have r²SCAN's shift from spin–orbit coupling, which nothing else has, and a glass's lie in the tails of its bands. No energy has vibrations or temperature.", "known_errors": "Against 10 measured levels of dangling bonds at Si and SiC under SiO₂, HSE06 was 0.58 eV off on average (28% of the gap). That failed our check, as it did no better between like cases than predicting no change. On Si its +1/0 levels were on average 0.31 eV too low (28%), and its 0/−1 levels 0.13 eV too high (12%). On SiC those of a C adatom over a second-layer C, which may not be the measured centre, were 2.01 eV too high (62%). Against 46 measured levels of main-group defects in bulk crystals, placed in the middle of such stacks' channels, HSE06 gave a value for 43, and was 0.13 eV off on average (7% of the gap). That missed our marks, but beat predicting no change between like cases. Against 24 measured levels of transition metals placed likewise, HSE06 was 0.18 eV off on average (13% of the gap). That passed our check. Against 9 measured levels in insulators, which are less surely assigned, HSE06 gave a value for 7, and was 0.54 eV off on average (8% of the insulator's calculated gap), mostly too low. That missed our marks, but beat predicting no change between like cases. Against 36 measured valence offsets at insulators, HSE06 was 0.73 eV off on average (36% of their size), mostly too low. That missed our marks, but beat predicting no change between like cases. HSE06's isotropic hyperfine couplings were a median of 22% from 9 measured ones. That missed our marks, but beat predicting no change between like cases. A 4×4 k-mesh moved r²SCAN's formation energies of seven defects by up to 0.03 eV (about 1%) in a stack on Si that is 12 Å wide, and a Si vacancy's by 0.18 eV (about 5%) in one of 11 Å. The search for forms had one round unless the method says two, and it can miss a lower one, above all in a glass. After one round, a harder search put some charge over 0.1 eV lower in r²SCAN in 18 of 70 random defects, by 0.55 eV on average (19% of those formation energies) and up to 1.3. After two, a third round did so in 8 of 50 others, by 0.47 eV on average (23% of those formation energies) and up to 1.0. A state with fewer than two unpaired electrons had our DFT code's light search for lower electronic states, and its standard one lowered none of 180 such states. In 139 defects, VASP's r²SCAN levels on the same structures differed by 0.02 eV on average (0.8% of the first layer's HSE06 gap).", "notes": ["Other charges were tried only in r²SCAN, which gave none that HSE06 took up. This cell can't show a shallow level."], "conventions": "Edges, levels and orbitals count from each functional's own valence edge of Si₀.₇₅Ge₀.₂₅, where that layer comes nearest to the defect. A formation energy has the Fermi level there, and exchanges atoms with O₂ molecules. Atoms keep their numbers in the clean stack. The near atoms' places count from the defect's centre, with z across the layers. Each is at its periodic image nearest that, so a bond may cross the cell's edge. An IAO charge is an atom's charge in our DFT code's intrinsic atomic orbitals.", "the_site_in_the_clean_stack_in_HSE06": {"atoms": [{"atom": "O208", "bonds_angstrom": ["Si 1.637", "Si 1.648"], "bond_angles_degrees": [141.2], "iao_charge": -0.88}], "distances_between_its_neighbours_angstrom": [3.1]}, "band_edges_eV": {"HSE06": {"Si₀.₇₅Ge₀.₂₅": {"valence": 0.0, "conduction": 0.91}, "amorphous SiO₂": {"valence": -3.75, "conduction": 3.72}}, "HISS": {"Si₀.₇₅Ge₀.₂₅": {"valence": 0.0, "conduction": 1.17}, "amorphous SiO₂": {"valence": -4.27, "conduction": 4.27}}, "TASK": {"Si₀.₇₅Ge₀.₂₅": {"valence": 0.0, "conduction": 0.84}, "amorphous SiO₂": {"valence": -3.57, "conduction": 4.93}}, "r²SCAN": {"Si₀.₇₅Ge₀.₂₅": {"valence": 0.0, "conduction": 0.57}, "amorphous SiO₂": {"valence": -3.15, "conduction": 3.21}}, "G₀W₀ from HSE06, in the bulk crystal, on HSE06's scale, with no like correction to the defect's levels": {"known_error": "G₀W₀'s edges aren't shown to be better than the hybrids'. It has no vertex terms or vibrations, its gap of Si is 1.41 eV, or 26% over the 1.12 measured at room temperature, and a start from r²SCAN made seven crystals' gaps 6 to 15% narrower.", "Si₀.₇₅Ge₀.₂₅": {"valence": -0.55, "conduction": 0.63}}}, "lowest held charges as the Fermi level rises through the gap of Si₀.₇₅Ge₀.₂₅": {"HSE06": ["0"], "HISS": ["0"], "TASK": ["0"], "r²SCAN": ["0"]}, "charge_states": [{"charge": "0", "formation_energy_eV": {"HSE06": 4.99, "HISS": 5.4, "r²SCAN": 5.16}, "in_HSE06": {"net_spin_moment_mu_B": 0, "atoms": [{"atom": "Si99", "bonds_angstrom": {"O190": 1.657, "Si92": 2.364, "Ge91": 2.4, "Si98": 2.597}, "bond_angles_degrees": [99.2, 102.8, 105.1, 107.9, 111.4, 128.0], "iao_charge": 0.58, "iao_charge_in_the_clean_stack": 1.11}, {"atom": "Si98", "bonds_angstrom": {"O203": 1.659, "Ge95": 2.323, "Si90": 2.325, "Si99": 2.597}, "bond_angles_degrees": [97.2, 101.6, 107.9, 109.1, 111.8, 129.1], "iao_charge": 0.58, "iao_charge_in_the_clean_stack": 1.08}], "distances_across_the_defect_angstrom": {"Si99–Si98": 2.6}, "new_bonds_angstrom": {"Si98–Si99": 2.6}, "largest_move_of_a_host_atom_angstrom": {"within 5 Å": 0.28, "beyond": 0.21}, "included_correction_for_periodic_images_eV": 0.0, "near_atoms_angstrom": {"Si98": [0.98, -0.8, -0.55], "Si99": [-1.06, 0.8, -0.52], "O203": [1.83, -1.44, 0.72], "O190": [-1.84, 1.44, 0.79], "O108": [-0.74, -2.95, -0.21], "Si90": [-0.04, -2.55, -1.69], "Si92": [-0.23, 2.5, -1.93], "Ge95": [2.69, 0.16, -1.8], "O200": [1.71, 1.94, 2.09], "Ge91": [-2.79, -0.19, -1.86], "Si84": [1.23, 1.3, -3.31], "Si105": [2.3, 2.97, 0.95], "Si81": [-1.49, -1.55, -3.28], "Si123": [3.15, -2.11, 1.38], "Si131": [-3.22, 2.0, 1.44], "Si100": [0.92, 4.0, -0.58], "Ge103": [3.9, 1.6, -0.17]}}, "change of HSE06's formation energy in a cell of twice the area, eV": 0.0, "higher_forms_without_the_electronic_search": {"r²SCAN": [{"eV_higher": 0.95, "net_spin_moment_mu_B": 0, "new_bonds_angstrom": {"Si82–Si98": 2.53, "Si90–Si99": 2.38}, "broken_bonds_angstrom": {"Si82–Si90": 3.84}}]}}], "to_add_to_HSE06's_formation_energies_eV": {"with O from amorphous SiO₂ that is in equilibrium with the element Si": -4.29}, "charges_tried_and_not_held": {"r²SCAN": {"+2": "a hole lay in the stack's own filled states, wholly or in part", "+1": "a hole lay in the stack's own filled states, wholly or in part"}}, "agreement_of_the_functionals": {"formation_energies_of_one_sign": "1 of 1"}, "run_times": ["r²SCAN relaxation in our DFT code, 12 runs (207 to 208 atoms): 37 to 390 s each on 16 vCPUs (AMD EPYC, Intel Xeon).", "search of the defect's forms with the learned potential PET-MAD, 2 runs (207 atoms): 164 to 277 s each on 16 vCPUs (AMD EPYC, Intel Xeon).", "r²SCAN single point with a search for lower states in our DFT code, 2 runs (207 to 208 atoms): 97 to 102 s each on 16 vCPUs (AMD EPYC).", "r²SCAN rough single points on the proposed forms in our DFT code, 4 runs (207 atoms): 44 to 60 s each on 16 vCPUs (AMD EPYC).", "relaxations with a learned potential, and not DFT, 2 runs (207 atoms): 7 to 8 s each on one shared H100.", "HSE06 relaxation in our DFT code (208 atoms): 221 s on 16 vCPUs (AMD EPYC).", "HSE06 single point with a search for lower states in our DFT code (208 atoms): 34 s on one H100.", "HSE06 relaxation in our DFT code, 3 runs (207 to 416 atoms): 17 to 45 s each on one H200.", "HSE06 single point with a search for lower states in our DFT code (207 atoms): 34 s on one H200.", "HISS single point with a search for lower states in our DFT code, 2 runs (207 to 208 atoms): 49 to 58 s each on one H200.", "TASK single point with a search for lower states in our DFT code, 2 runs (207 to 208 atoms): 91 to 122 s each on 16 vCPUs (AMD EPYC, Intel Xeon)."]}